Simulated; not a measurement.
{"formula": "C24H22N8O8Zn", "space_group": "P-1", "property": "orbital make-up of the electronic states", "method": {"name": "r²SCAN+rVV10, with Löwdin's projections of the states", "program": "our DFT code", "known_error": "In our tests on 61 crystals, our DFT code and VASP agreed within 0.05 eV on a centre and 1 point on a share nine times in ten, but another choice of orbitals often changes a share by 10 to 60% of itself, and typically moves a centre by 0.1 eV, or by 0.3 for an early metal's d and 0.7 for a metal's p."}, "notes": ["Our DFT code projects the states on free atoms' orbitals, made orthogonal by Löwdin's method, and our own script averages over energy, so counts and shares are approximate.", "A shell's centre is the mean energy of the middle 80% of its filled states, over all its element's atoms, and its marks are the means around their 10% and 90% points. Its count includes its share of the bonds, so a formally empty shell has one too.", "In our tests against measurement (in arXiv:1505.05245 and arXiv:2007.11150), r²SCAN put the d states of Zn and Cd 1.6 to 3.2 eV too high.", "Energies are from the valence-band top, and states are counted down to −12 eV, or −17 for Zn 3d. A shell may have gaps between its marks, so its centre is a mean and needn't be a level. Weight in a distant band can pull a mark far out, and the centre too.", "The shares of the highest filled and the lowest empty state are means over any states that are degenerate with them. Those within 0.3 eV can differ, since a flatter band nearby can outweigh that state.", "The rest of the states lies in shells that aren't named, such as most elements' outer s, or in no orbital, as between the atoms. Most metals' empty p shells aren't projected on, so their neighbours' counts and shares take in part of that weight.", "The remaining notes are on the crystal's structure and ground state.", "In a crystal of molecules, the gap in r²SCAN+rVV10 was typically 35 to 45% narrower than by G₀W₀ in our tests."], "caution": "Some of these results are doubtful; see the notes after them.", "values": {"filled_shells": {"Zn 3d": {"electrons_per_atom": 10.0, "centre_eV": -4.7, "lower_mark_eV": -5.9, "upper_mark_eV": -2.9}, "C 2p": {"electrons_per_atom": 2.8, "centre_eV": -5.08, "lower_mark_eV": -9.9, "upper_mark_eV": -1.1}, "O 2p": {"electrons_per_atom": 4.7, "centre_eV": -4.03, "lower_mark_eV": -8.8, "upper_mark_eV": -1.4}, "N 2p": {"electrons_per_atom": 3.2, "centre_eV": -5.54, "lower_mark_eV": -10.0, "upper_mark_eV": -1.4}, "H 1s": {"electrons_per_atom": 0.6, "centre_eV": -6.4, "lower_mark_eV": -10.4, "upper_mark_eV": -3.4}}, "shares_within_0.3_eV_of_the_valence_band_top_percent": {"C 2p": 87, "N 2p": 12, "the rest": 1}, "shares_within_0.3_eV_of_the_conduction_band_bottom_percent": {"C 2p": 64, "N 2p": 31, "O 2p": 1, "the rest": 3}, "shares_of_the_highest_filled_state_percent": {"C 2p": 90, "N 2p": 9, "the rest": 1}, "shares_of_the_lowest_empty_state_percent": {"C 2p": 64, "N 2p": 32, "the rest": 3}}, "structure": {"cell": {"a": 7.269, "b": 8.647, "c": 9.72, "alpha": 96.5, "beta": 103.41, "gamma": 93.52}, "sites": [["Zn", "1a", 0, 0, 0], ["C", "2i", 0.0657, 0.8746, 0.2828], ["C", "2i", 0.1003, 0.6956, 0.0992], ["C", "2i", 0.1172, 0.7718, 0.3812], ["C", "2i", 0.1539, 0.5858, 0.1898], ["C", "2i", 0.1635, 0.6233, 0.3351], ["C", "2i", 0.2222, 0.511, 0.4332], ["C", "2i", 0.3066, 0.4162, 0.6373], ["C", "2i", 0.3141, 0.304, 0.5214], ["C", "2i", 0.3535, 0.3854, 0.7781], ["C", "2i", 0.3693, 0.1558, 0.5457], ["C", "2i", 0.408, 0.2376, 0.8001], ["C", "2i", 0.4159, 0.1249, 0.6858], ["O", "2i", 0.131, 0.7987, 0.7398], ["O", "2i", 0.1952, 0.1738, 0.1385], ["O", "2i", 0.263, 0.9398, 0.9428], ["O", "2i", 0.4227, 0.7749, 0.8443], ["N", "2i", 0.0578, 0.8383, 0.1439], ["N", "2i", 0.2466, 0.5453, 0.577], ["N", "2i", 0.2612, 0.3665, 0.3958], ["N", "2i", 0.2728, 0.8381, 0.8421], ["H", "2i", 0.0294, 0.9908, 0.3146], ["H", "2i", 0.0911, 0.6698, -0.014], ["H", "2i", 0.1207, 0.8089, 0.4921], ["H", "2i", 0.1917, 0.4734, 0.1492], ["H", "2i", 0.2062, 0.2392, 0.2314], ["H", "2i", 0.2197, 0.6462, 0.6319], ["H", "2i", 0.3239, 0.1699, 0.1264], ["H", "2i", 0.3492, 0.4731, 0.866], ["H", "2i", 0.3755, 0.0693, 0.4576], ["H", "2i", 0.4471, 0.2075, 0.9076], ["H", "2i", 0.4625, 0.0118, 0.7091]], "relaxed_in": "r²SCAN+rVV10", "starting_structure": "a measured one from the Crystallography Open Database"}, "ground_state": {"method": "r²SCAN+rVV10", "program": "our DFT code", "energy_above_hull_meV_per_atom": 301, "magnetic_order": "none"}, "notes_on_the_results": {"notes": ["What a shell has below the lowest energy that is counted, as in the 2s bands of N, O and F, is left out, so its count can be short. That limit may run through a band here, so the marks and centres of N 2p and H 1s may depend on it.", "The remaining notes are on the crystal's structure and ground state.", "Its volume ends 5% smaller than in the measured structure from which it began. The calculation leaves out thermal and zero-point expansion."]}, "run_times": {"this_property": ["Our DFT code, r²SCAN+rVV10 single point with density of states (63 atoms, 36 k-points, 336-point k-mesh for the density of states): 3.2 min on 16 vCPUs (AMD EPYC)."]}}